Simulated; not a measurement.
{"formula": "NaCr3O8", "space_group": "C2/m", "property": "altermagnetism and spin splitting", "method": {"name": "r²SCAN+U (U = 1 eV on Cr)", "program": "dft", "known_error": "Its classing of a given order agreed with a second analysis for all 137 antiferromagnets in our tests, so it is as sure as the calculated order and structure."}, "notes": ["These values belong to the calculated collinear order, which may well not be the real one, and another order would have others.", "In the calculated order, spins are opposed in half of the Cr1–Cr1 pairs at 5.04 Å and in all at 5.47 Å. An element's sites are numbered as they come in the structure. The real crystal's pattern can be another.", "The remaining notes are on the crystal's structure and ground state.", "In our tests on oxides, the gap in r²SCAN with a U missed measured ones by 0.5 eV on average, and was about as often too wide as too narrow.", "r²SCAN+U can choose the wrong magnetic order, or give one to a crystal that really has none."], "values": {"is_altermagnet": false, "largest_spin_moment_within_a_sphere_μB": 2.32}, "structure": {"cell": {"a": 8.458, "b": 5.468, "c": 6.801, "beta": 89.5}, "sites": [["Na", "2a", 0, 0, 0], ["Cr", "2c", 0, 0, 0.5], ["Cr", "4i", 0.3608, 0, 0.274], ["O", "4i", 0.2263, 0, 0.4481], ["O", "4i", 0.2811, 0, 0.0637], ["O", "8j", 0.0274, 0.2478, 0.7061]], "relaxed_in": "r²SCAN+U (U = 1 eV on Cr)", "starting_structure": "a calculated one from the Materials Project"}, "ground_state": {"method": "r²SCAN+U", "program": "dft", "energy_above_hull_meV_per_atom": 0, "magnetic_order": "antiferromagnetic"}, "notes_on_the_results": {"notes": ["It isn't an altermagnet, since a translation takes one spin's atoms to the other's, which makes the two spins' bands the same at every k-point. None of the orders that were searched is one."]}}